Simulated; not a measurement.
{"formula": "SrGeO4H2", "space_group": "I-42d", "property": "piezoelectric response", "method": {"name": "r²SCAN, from the Berry phases and stresses of strained cells, the Born charges and the vibrations at Γ, at 0 K", "program": "dft", "known_error": "In our tests of r²SCAN on three crystals like wurtzite, d₃₃ was 2 to 20% from the measured one, and a soft crystal's coefficients, or those whose electrons' and atoms' parts largely cancel, can be much further off."}, "notes": ["The remaining notes are on the crystal's structure and ground state.", "A real form can lie above another if it is made at high pressure or temperature. DFT can also misrank two forms, as r²SCAN puts rutile above anatase, and hcp Co above bcc.", "The gap in r²SCAN is typically 20 to 30% too narrow, by our tests."], "caution": "The crystal's structure or ground state is in some doubt; see the notes after the results.", "structure": {"cell": {"a": 7.329, "c": 6.723}, "sites": [["Sr", "4a", 0, 0, 0], ["Ge", "4b", 0, 0, 0.5], ["O", "16e", 0.0871, 0.172, 0.3438], ["H", "8d", 0.6747, 0.25, 0.125]], "relaxed_in": "r²SCAN", "starting_structure": "a calculated one from the Materials Project"}, "values": {"largest_longitudinal_e_C_per_m2": null, "largest_longitudinal_d_pC_per_N": null, "largest_shear_d_pC_per_N": null, "size_of_hydrostatic_d_pC_per_N": null, "largest_longitudinal_g_mV_m_per_N": null, "largest_thickness_coupling_k2_percent": null, "largest_shear_thickness_coupling_k2_percent": null, "largest_clamped_film_e31f_C_per_m2": null, "largest_harvesting_figure_GPa": null, "e_C_per_m2": null, "d_pC_per_N": null}, "ground_state": {"method": "r²SCAN", "program": "dft", "energy_above_hull_meV_per_atom": 16, "magnetic_order": "none"}, "notes_on_the_results": {"notes": ["No reliable coefficients were found. A vibration at Γ is imaginary, at 791i cm⁻¹, so in r²SCAN the crystal would distort, unless zero-point motion or heat holds it. The response to a strain is given only at a minimum. That vibration's kinetic energy is 80% H and 12% O. Moving the atoms along the vibration at 791i cm⁻¹ would lower the space group to Cc or C2, or further, depending on how its components are combined.", "The remaining notes are on the crystal's structure and ground state.", "The crystal lies 16 meV per atom above another structure of this formula, one from our own calculations in space group Cc."]}, "run_times": {"this_property": ["r²SCAN DFPT Γ-point phonons, permittivity and Born charges with their ground state (16 atoms, 4×4×4 k-mesh, further k-points of its own for the field's response): 25 s on 16 vCPUs (AMD EPYC)."]}}